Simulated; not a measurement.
{"formula": "Mn5VCl12", "space_group": "C2/m", "property": "magnetic ground state among collinear orders", "method": {"name": "r²SCAN+U+rVV10 (U = 1.7 eV on Mn and 1 eV on V)", "program": "dft", "known_error": "On oxides and halides with a U in our tests, it told rightly whether a magnet has a net moment or is an antiferromagnet in 158 of 184, missed measured ordered moments by 0.3 μB on average, and gave an order to 10 of 11 that really have none. Its competing phases and elements may have used any of our builds. Put on one zero, their energies agreed within 0.13 meV per atom in nine of ten, but about one magnetic run in fifty ended in another state."}, "notes": ["The moments are spins alone, and a site's is that within a sphere whose radius is about 0.4 of its atom's shortest bond.", "A label such as Mn1 counts that element's sites, in the structure's order.", "In our tests on five chlorides and bromides, the gap in r²SCAN with a U was up to 1.5 eV too narrow."], "caution": "Some of these results are doubtful; see the notes after them.", "structure": {"cell": {"a": 6.357, "b": 11.011, "c": 11.826, "beta": 100.32}, "sites": [["Mn", "2a", 0, 0, 0], ["Mn", "4g", 0, 0.3333, 0], ["Mn", "4h", 0, 0.1667, 0.5], ["V", "2d", 0, 0.5, 0.5], ["Cl", "4i", 0.2113, 0, 0.619], ["Cl", "4i", 0.3733, 0, 0.1202], ["Cl", "8j", 0.2038, 0.3358, 0.619], ["Cl", "8j", 0.1265, 0.1667, 0.8795]], "relaxed_in": "r²SCAN+U+rVV10 (U = 1.7 eV on Mn and 1 eV on V)", "starting_structure": "a guess, made by putting other elements into another crystal's structure, and relaxing or resizing it with learned potentials"}, "values": {"magnetic_order": "ferrimagnetic", "kind_of_order_is_decided_in_this_method": false, "net_moment_μB_per_formula_unit": 8.0, "magnetisation_T": 0.23, "site_moments_μB": {"Mn1": 4.5, "Mn2": 4.5, "Mn3": -4.49, "V": 2.49, "Cl1": -0.05, "Cl2": 0.08, "Cl3": -0.05, "Cl4": 0.08}, "list_of_orders": [{"order": "the ground state's order (spins opposed in none of the Mn1–Mn2 pairs at 3.68 Å, all of the Mn3–V pairs at 3.68 Å and all of the Mn1–Mn3 pairs at 6.18 Å)", "energy_meV_per_magnetic_atom": -4.1}, {"order": "spins opposed in none of the Mn1–Mn2 pairs at 3.68 Å, all of the Mn3–V pairs at 3.68 Å and half of the Mn1–Mn3 pairs at 6.18 Å", "energy_meV_per_magnetic_atom": -4.0}, {"order": "Mn opposed to V (spins opposed in none of the Mn1–Mn2 pairs at 3.68 Å, all of the Mn3–V pairs at 3.68 Å and none of the Mn1–Mn3 pairs at 6.18 Å)", "energy_meV_per_magnetic_atom": -3.8}, {"order": "spins opposed in all of the Mn1–Mn2 pairs at 3.68 Å, all of the Mn3–V pairs at 3.68 Å and none of the Mn1–Mn3 pairs at 6.18 Å", "energy_meV_per_magnetic_atom": -3.1}, {"order": "parallel spins", "energy_meV_per_magnetic_atom": 0}]}, "ground_state": {"method": "r²SCAN+U+rVV10", "program": "dft", "energy_above_hull_meV_per_atom": 0}, "notes_on_the_results": {"notes": ["By their coarse meshes of k-points, the list's energies can be several meV off.", "The magnetic order is undecided, since the lowest states are too close to rank with confidence. One of them has opposed spins and no net moment, and the values are for another. Spins are opposed in all of the Mn3–V pairs at 3.67 Å.", "This is the lowest state found from 51 collinear starts. The list's distances and energies, per Mn or V atom, are from rougher runs with fewer k-points, on the structure relaxed from parallel spins. With the two compared states relaxed and with the full k-points, this state lies 4.5 meV per Mn or V atom below parallel spins. The list leaves out further states, from −3.1 up."]}}